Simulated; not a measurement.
{"formula": "LiTlGe2Cl6", "space_group": "C2/c", "property": "orbital make-up of the electronic states", "method": {"name": "r²SCAN+rVV10, with Löwdin's projections of the states", "program": "our DFT code", "known_error": "In our tests on 61 crystals, our DFT code and VASP agreed within 0.05 eV on a centre and 1 point on a share nine times in ten, but another choice of orbitals often changes a share by 10 to 60% of itself, and typically moves a centre by 0.1 eV, or by 0.3 for an early metal's d and 0.7 for a metal's p."}, "notes": ["Our DFT code projects the states on free atoms' orbitals, made orthogonal by Löwdin's method, and our own script averages over energy, so counts and shares are approximate.", "A shell's centre is the mean energy of the middle 80% of its filled states, over all its element's atoms, and its marks are the means around their 10% and 90% points. Its count includes its share of the bonds, so a formally empty shell has one too.", "Energies are from the valence-band top, and states are counted down to −17 eV. A shell may have gaps between its marks, so its centre is a mean and needn't be a level. Weight in a distant band can pull a mark far out, and the centre too.", "The shares of the highest filled and the lowest empty state are means over any states that are degenerate with them. Those within 0.3 eV can differ, since a flatter band nearby can outweigh that state.", "The rest of the states lies in shells that aren't named, such as most elements' outer s, or in no orbital, as between the atoms. Most metals' empty p shells aren't projected on, so their neighbours' counts and shares take in part of that weight.", "These states are calculated without spin–orbit coupling, which would split Tl 6p.", "The remaining notes are on the crystal's structure and ground state.", "Without spin–orbit coupling, the gap in r²SCAN+rVV10 of a halide of Tl or Pb is typically about 10% too narrow.", "With spin–orbit coupling a gap in r²SCAN+rVV10 is usually too narrow, so it needn't be nearer the real one than the gap without."], "values": {"filled_shells": {"Tl 6s": {"electrons_per_atom": 2.0, "centre_eV": -3.57, "lower_mark_eV": -4.9, "upper_mark_eV": -1.0}, "Tl 6p": {"electrons_per_atom": 0.7, "centre_eV": null, "lower_mark_eV": null, "upper_mark_eV": -1.9}, "Ge 4s": {"electrons_per_atom": 1.8, "centre_eV": -5.5, "lower_mark_eV": -10.9, "upper_mark_eV": -0.5}, "Ge 4p": {"electrons_per_atom": 1.6, "centre_eV": null, "lower_mark_eV": null, "upper_mark_eV": -0.7}, "Cl 3p": {"electrons_per_atom": 5.4, "centre_eV": -2.52, "lower_mark_eV": -4.7, "upper_mark_eV": -1.2}}, "shares_within_0.3_eV_of_the_valence_band_top_percent": {"Cl 3p": 55, "Ge 4s": 28, "Ge 4p": 15, "Tl 6s": 1, "the rest": 1}, "shares_within_0.3_eV_of_the_conduction_band_bottom_percent": {"Ge 4p": 48, "Tl 6p": 25, "Cl 3p": 12, "Ge 4s": 1, "the rest": 13}, "shares_of_the_highest_filled_state_percent": {"Cl 3p": 54, "Ge 4s": 30, "Ge 4p": 14, "the rest": 1}, "shares_of_the_lowest_empty_state_percent": {"Ge 4p": 50, "Tl 6p": 24, "Cl 3p": 11, "Ge 4s": 2, "the rest": 13}}, "structure": {"cell": {"a": 14.178, "b": 9.405, "c": 10.484, "beta": 128.53}, "sites": [["Li", "4e", 0, 0.2438, 0.25], ["Tl", "4e", 0, 0.8099, 0.25], ["Ge", "8f", 0.1996, 0.4639, 0.1365], ["Cl", "8f", 0.0873, 0.3249, 0.5244], ["Cl", "8f", 0.1124, 0.0814, 0.2049], ["Cl", "8f", 0.2039, 0.4308, 0.918]], "relaxed_in": "r²SCAN+rVV10", "starting_structure": "a calculated one from the Alexandria database"}, "ground_state": {"method": "r²SCAN+rVV10", "program": "our DFT code", "energy_above_hull_meV_per_atom": 59, "magnetic_order": "none"}, "notes_on_the_results": {"notes": ["Part of Tl 6p lies far down, among the s bands, which pull its lower mark down to −15.2 eV, and can pull its centre too, which comes out at −5.20 eV, so neither is given as a value.", "Part of Ge 4p lies far down, among the s bands, which pull its lower mark down to −14.9 eV, and can pull its centre too, which comes out at −4.56 eV, so neither is given as a value."]}, "run_times": {"this_property": ["Our DFT code, r²SCAN+rVV10 single point with density of states (20 atoms, 4×4×4 k-mesh, 8×8×8 k-mesh for the density of states): 87 s on 16 vCPUs (Intel Xeon)."]}}